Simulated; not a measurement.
{"formula": "GaSb", "space_group": "P6_3mc", "property": "spontaneous polarisation and its reversal", "method": {"name": "r²SCAN+rVV10, with a search for a non-polar structure from which the Berry phase could be followed, at 0 K", "program": "The DFT code, with our own scripts for that search", "known_error": "In our tests on eight crystals a second program repeated the reference's energy within about 4 meV per atom, but those references all had sound paths to their crystals, and lay less than 200 meV per atom above them."}, "notes": ["The reference was relaxed with its symmetry held, and is given with its own axes, origin and order of sites.", "The search went on to far references, which take a large shear, or a shift of over 1.2 Å for some atom or 0.56 Å as a root mean square.", "The values leave out spin–orbit coupling.", "The remaining notes are on the crystal's structure and ground state.", "The ground state's two gaps alone don't show whether spin–orbit coupling has inverted the bands.", "With spin–orbit coupling a gap in r²SCAN+rVV10 is usually too narrow, unless the bands are inverted, so it needn't be nearer the real one than the gap without."], "caution": "Some of these results are doubtful; see the notes after them.", "structure": {"cell": {"a": 4.301, "c": 7.094}, "sites": [["Ga", "2b", "1/3", "2/3", 0], ["Sb", "2b", "1/3", "2/3", 0.3737]], "relaxed_in": "r²SCAN+rVV10", "starting_structure": "a calculated one from the Materials Project"}, "values": {"spontaneous_polarisation_μC_per_cm2": null, "switching_barrier_upper_bound_meV_per_atom": null, "polar_well_depth_upper_bound_meV_per_atom": null, "ideal_switching_field_upper_bound_MV_per_cm": null, "reference_energy_above_the_crystal_meV_per_atom": 317, "reference_structure": {"space_group": "P6_3/mmc", "cell": {"a": 4.672, "c": 5.887}, "sites": [["Ga", "2c", "1/3", "2/3", 0.25], ["Sb", "2d", "1/3", "2/3", 0.75]]}}, "ground_state": {"method": "r²SCAN+rVV10", "program": "dft", "energy_above_hull_meV_per_atom": 12, "magnetic_order": "none"}, "notes_on_the_results": {"notes": ["No polarisation or barrier is given. The reference is a non-polar structure halfway to the reversed crystal, but it has no gap, or one under 0.15 eV, in r²SCAN+rVV10 (whose gaps are usually too narrow). Each atom is taken straight to a nearby place of its kind in the reversed copy, so routes on which a group turns far, and most on which layers slide, aren't tried.", "The reference lies so high that it says little of how firmly the crystal is polar, and no depth is given for the polar well.", "A far one, in space group Fm-3m, lies 242 meV per atom above the crystal. It gives no polarisation, since it has no gap, or one under 0.15 eV, in r²SCAN+rVV10 (whose gaps are usually too narrow).", "The remaining notes are on the crystal's structure and ground state.", "The crystal lies 12 meV per atom above another structure of this formula, one from the Materials Project in space group F-43m.", "In r²SCAN+rVV10, a gap as narrow as this crystal's is often half the real one, or less."]}, "run_times": {"this_property": ["r²SCAN+rVV10 relaxation, 4 runs (4 atoms): from 14 s (392 k-points, 6 steps) to 31 s (180 k-points, 20 steps) on 4 vCPUs (AMD EPYC), summing to 85 s.", "r²SCAN+rVV10 relaxation, 2 runs (4 atoms): 11 s (2,268 k-points, 5 steps) and 13 s (2,352 k-points, 6 steps) on 16 vCPUs (AMD EPYC).", "Together these used 12 vCPU-minutes."]}}